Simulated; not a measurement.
{"formula": "Ba2Ag3In4Ge", "space_group": "P-4m2", "property": "optical response and colour of a metal", "method": {"name": "r²SCAN", "program": "dft", "known_error": "In our tests on 21 metals, its reflectance near 633 nm missed the measured one by 4 percentage points in the median, but by 19 to 28 in copper, TiN and AuAl₂, and in an earlier test by 38 in VN."}, "notes": ["The spectrum is that of independent particles, without local fields or spin–orbit coupling. The free electrons' damping isn't calculated, but taken as 0.1 eV. The transitions between bands are smeared by 0.1 eV, and their lifetimes, which would smooth peaks and dips, are left out.", "A reflectance is a flat surface's at normal incidence, and the colour is that of its mirror reflection in daylight. They and ε are means over polarisations. The film is free-standing and has that mean ε, and the sunlight is AM1.5G. The sphere is far smaller than the wavelength, and a value for a range is a mean over photon energy.", "r²SCAN puts the filled d bands of Ag too high, so any transitions from them begin too low, in a true metal by some tenths of an eV.", "The lowest plasmon is taken as the first energy at which ε₁ rises through zero with an ε₂ under 2, or under 5 if that zero is sharp. The strongest peak of energy loss can lie far higher. Over 8 eV ε₁ often grazes zero, so the plasmon can be many eV wide, and another zero could have counted. Its energy hasn't been tested against measurement."], "values": {"unscreened_plasma_energy_of_free_electrons_eV": 4.09, "least_unscreened_plasma_energy_over_polarisations_eV": 2.59, "polarisation_of_plasmon_and_onset": "across c", "lowest_plasmon_eV": 10.26, "interband_onset_eV": null, "reflectance_percent": {"450 nm": 50, "550 nm": 55, "633 nm": 61, "650 nm": 62}, "permittivity_at_633_nm": {"ε1": -8.5, "ε2": 14}, "interband_ε2": {"0.5 eV": 88, "0.75 eV": 58, "1 eV": 28, "1.25 eV": 24, "1.5 eV": 19, "2 eV": 13, "3 eV": 9.8, "5 eV": 5.2}, "plasmonic_quality_−ε1/ε2_at_633_nm": 0.62, "colour_CIELAB": {"L*": 79, "a*": 3, "b*": 5, "C*": 6}, "sunlight_absorbed_by_an_opaque_piece_percent": 37, "daylight_through_a_10_nm_film_percent": 35, "width_of_hyperbolic_range_eV": 0.0, "absorption_of_a_small_sphere_in_water_um2_per_um3": {"400 to 700 nm": 21, "700 to 1350 nm": 5.9}, "mean_interband_ε2_from_800_to_2500_nm": 40}, "structure": {"cell": {"a": 4.775, "c": 11.758}, "sites": [["Ba", "2g", 0, 0.5, 0.2451], ["Ag", "1a", 0, 0, 0], ["Ag", "2g", 0, 0.5, 0.6336], ["In", "1c", 0.5, 0.5, 0.5], ["In", "1d", 0, 0, 0.5], ["In", "2g", 0, 0.5, 0.8707], ["Ge", "1b", 0.5, 0.5, 0]], "relaxed_in": "r²SCAN", "starting_structure": "a calculated one from the Alexandria database"}, "ground_state": {"method": "r²SCAN", "program": "dft", "energy_above_hull_meV_per_atom": 58, "magnetic_order": "none"}, "notes_on_the_results": {"notes": ["The free electrons' plasma energy is 4.09 eV (4.7 across c and 2.6 along c). The plasmon is given for light polarised across c, where the crystal conducts best. With the transitions between bands, the lowest plasmon lies at 10.26 eV, where that polarisation's ε₁ rises through zero and ε₂, with the free electrons' part, is 0.77.", "For light polarised across c, the ε₂ of the transitions between bands is already over 1 at 0.3 eV, the lowest energy that is looked at, so no onset is given. A clear window, in which it stays under 1 just above the plasmon, is looked for only where the plasmon lies under 5 eV.", "At 633 nm, by axis, ε is −11 + 15i across c and −2.6 + 11i along c. Depending on the polarisation, it reflects 67% across c and 49% along c, a contrast of 18 points.", "The absorption of a small sphere of it in water has no strong, clear peak between 0.5 and 5 eV, but rises to 97 μm² per μm³ by 5 eV. The sphere's plasmon needs ε₁ near −3.5 and a small ε₂.", "From 2.22 eV to 3.27 eV, ε₁ is negative for one polarisation and positive for another, and that is the widest of several such stretches. But to count as hyperbolic it has to be larger in size than ε₂ in both, and no such range is 0.05 eV wide. Within that stretch it comes nearest at 2.52 eV, where ε is −5.1 + 10i across c and 2.1 + 10i along c."]}, "run_times": {"this_property": ["r²SCAN single point with independent-particle optics (10 atoms, 256 k-points, 128-point k-mesh for the optics, 158 bands, k·p interpolation between the k-points): 2.0 min on 4 vCPUs (AMD EPYC)."]}}